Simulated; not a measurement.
{"formula": "ZrTaVO6", "space_group": "P4_2nm", "property": "magnetic ordering temperature, exchange couplings and magnons", "method": {"name": "r²SCAN+U (U = 1 eV on V) fit to collinear orders' energies, with a classical Monte Carlo", "program": "The DFT code and UppASD 6.0.2", "known_error": "On oxides and fluorides with a U it was mostly too low, and came within a quarter of the measured ordering temperature for 7 of 9 in our first test but only 1 of 11 in a second, where it gave 0.1 to 2 times the measured one, and it was far too high for a ferromagnetic iodide."}, "notes": ["These values belong to the calculated collinear order, which may well not be the real one, and another order would have others.", "The couplings are from the energies of collinear orders, with the relaxed crystal held. 14 runs were made, in cells of up to 36 atoms. The k-meshes have 24 to 75 points.", "The model leaves out anisotropy, which can hold a collinear order against a small gain.", "The Curie–Weiss temperature is much rougher than an ordering temperature, and can have the wrong sign where couplings compete.", "A coupling's neighbours are the number of such pairs that an atom of its first site has, on average.", "With the same couplings, quantum spins S would have mean-field and Curie–Weiss temperatures (S + 1)/S times as large as these classical ones.", "With a U the couplings and magnons may still be too strong. Classical spins order too low, which can hide that in the temperature.", "The values leave out spin–orbit coupling.", "The remaining notes are on the crystal's structure and ground state.", "In our tests on oxides, the gap in r²SCAN with a U missed measured ones by 0.5 eV on average, and was about as often too wide as too narrow.", "r²SCAN+U can choose the wrong magnetic order, or give one to a crystal that really has none."], "caution": "Some of these results are doubtful; see the notes after them.", "structure": {"cell": {"a": 4.743, "c": 9.355}, "sites": [["Zr", "2a", 0, 0, 0], ["Ta", "2a", 0, 0, 0.3367], ["V", "2a", 0, 0, 0.67], ["O", "4c", 0.1898, 0.1898, 0.4998], ["O", "4c", 0.1983, 0.1983, 0.1783], ["O", "4c", 0.2034, 0.2034, 0.8324]], "relaxed_in": "r²SCAN+U (U = 1 eV on V)", "starting_structure": "a calculated one from the Alexandria database"}, "values": {"neel_temperature_K": null, "mean_field_temperature_K": null, "curie_weiss_temperature_K": -0.16, "model_keeps_the_order": false, "magnon_bandwidth_meV": null, "mean_spins_with_what_they_induce_μB": {"V": 2.0}, "chief_couplings": [{"pair": "V–V", "distance_Å": 4.74, "neighbours": 4, "spins": "half opposed", "J_meV": 0.09}, {"pair": "V–V", "distance_Å": 5.76, "neighbours": 4, "spins": "half opposed", "J_meV": 0.19}, {"pair": "V–V", "distance_Å": 5.76, "neighbours": 4, "spins": "half opposed", "J_meV": -0.06}, {"pair": "V–V", "distance_Å": 6.71, "neighbours": 2, "spins": "opposed", "J_meV": -0.44}, {"pair": "V–V", "distance_Å": 9.36, "neighbours": 2, "spins": "parallel", "J_meV": -0.04}]}, "ground_state": {"method": "r²SCAN+U", "program": "dft", "energy_above_hull_meV_per_atom": 35, "magnetic_order": "antiferromagnetic", "kind_of_order_is_decided_in_this_method": false}, "notes_on_the_results": {"notes": ["They are fitted to E = −Σ J e·e over pairs of unit vectors, so a positive J favours parallel spins. There are 5 couplings, out to 9.4 Å, which take in those of longer bonds. The fit has no separate term for 3 bonds within that reach. The fit misses the energies by 0.00 meV per spin, where those energies span 1.6 meV per spin. One of the orders lies 0.07 meV per spin below the calculated order.", "All of one atom's couplings add up to: V +0.80 meV. In such a sum each counts as positive where it favours this order. In the model, parallel spins lie 0.42 meV per spin above this order, with the structure held.", "Cooled in UppASD, the model ends in a spiral or canted state, 0.14 meV per spin below this order. That gain is 25.2% of the cooled state's energy. In that state the V–V pairs at 5.76 Å that are opposed in this order have a mean cosine of 0.00, and the V–V pairs at 5.76 Å that are parallel in this order have a mean cosine of 0.00.", "In a classical Monte Carlo (UppASD) the cooled state orders at 1.4 K, against 4.1 K in mean field. Since that state isn't the collinear order that was calculated, neither of its temperatures is given as a value.", "The remaining notes are on the crystal's structure and ground state.", "The magnetic order is undecided, since the lowest states are too close to rank with confidence.", "The gap depends on the order: in r²SCAN+U and on the same k-points, another state, with a net moment of 2.0 μB per formula unit, has a gap that is 0.09 eV narrower."]}, "run_times": {"this_property": ["r²SCAN+U single point, 5 runs (36 atoms, spin-polarised): from 26 s (24 k-points) to 36 s (32 k-points) on 16 vCPUs (AMD EPYC), summing to 2.5 min.", "r²SCAN+U single point, 9 runs (spin-polarised): from 22 s (18 atoms, 75 k-points) to 63 s (36 atoms, 24 k-points) on 4 vCPUs (AMD EPYC), summing to 6.9 min.", "UppASD, classical Heisenberg Monte Carlo temperature scan with the model's ground state (4 spins and 32 couplings per cell, supercells of some thousands of spins): 17 s on 16 vCPUs (Intel Xeon).", "Together these used 72 vCPU-minutes."]}}